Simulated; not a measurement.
{"series": "Capture at the levels of O_N–Si_N in β-Si₃N₄", "what_changes": "the charge", "about": "These values are gathered from the members' own records, and the series may have further members that aren't given here. A pair of members is compared in the methods that have both. The methods disagree on it if two put it in opposite orders, each by more than any stated margin, and it's otherwise too close to tell if one is within that margin. Signs are counted likewise. A percentage is null where the mean size is within the margin. Agreement between methods doesn't show that they're right.", "quantities": [{"quantity": "the level above the valence band, in eV", "methods_and_checks": ["DFT, in supercells of 120 to 224 sites, with the screened hybrid HSE06, r²SCAN with 1/ε∞ of exact exchange (DD-r²SCAN), the middle-range hybrid HISS and plain r²SCAN. Each has its own band edges and its own curves, along the line between the two charges' minima. A small v is a vacancy. HSE06's levels passed their lab check, missing 55 measured ones, mostly in Si, Ge and GaN, by 0.13 eV on average (10% of the gap), while HISS's and r²SCAN's failed it. HSE06's differences within a host missed by 0.14 eV, nearly their own mean size, its only three in oxides were about 0.4 eV too shallow, and no gate oxide or silicon nitride was checked."], "members": [{"member": "(+2/+1)", "note": "It lies on site 1 of N's 2 kinds (3 Si at a mean 1.73 Å in the crystal) and site 1 of N's 2 kinds (3 Si at a mean 1.73 Å in the crystal). +1 is never the stable charge. Its own record has further notes.", "HSE06": 3.2, "DD-r²SCAN": 3.67, "HISS": 3.72, "r²SCAN": 2.47}, {"member": "(0/-1)", "note": "It lies on site 2 of N's 2 kinds (3 Si at a mean 1.74 Å in the crystal) and site 2 of N's 2 kinds (3 Si at a mean 1.74 Å in the crystal). Its own record has further notes.", "HSE06": 3.93, "DD-r²SCAN": 4.37, "HISS": 4.4, "r²SCAN": 3.25}, {"member": "(-1/-2)", "note": "It lies on site 2 of N's 2 kinds (3 Si at a mean 1.74 Å in the crystal) and site 2 of N's 2 kinds (3 Si at a mean 1.74 Å in the crystal). Its own record has further notes. In O_N–Si_N(-2), O has left its site.", "HSE06": 4.32, "DD-r²SCAN": 5.08, "HISS": 5.05, "r²SCAN": 3.77}], "agreement": {"margin": 0.03, "all methods": {"on_each_member's_sign": {"agree": 3, "disagree": 0}, "on_each_pair's_order": {"agree": 3, "disagree": 0}}, "DD-r²SCAN against HSE06": {"on_each_member's_sign": {"agree": 3, "disagree": 0}, "on_each_pair's_order": {"agree": 3, "disagree": 0}, "mean_difference": 0.557, "mean_absolute_difference_as_percent_of_the_mean_size": 14.6, "mean_absolute_difference_in_changes_between_members_as_percent_of_their_mean_size": 28.6}, "HISS against HSE06": {"on_each_member's_sign": {"agree": 3, "disagree": 0}, "on_each_pair's_order": {"agree": 3, "disagree": 0}, "mean_difference": 0.573, "mean_absolute_difference_as_percent_of_the_mean_size": 15.0, "mean_absolute_difference_in_changes_between_members_as_percent_of_their_mean_size": 23.2}, "r²SCAN against HSE06": {"on_each_member's_sign": {"agree": 3, "disagree": 0}, "on_each_pair's_order": {"agree": 3, "disagree": 0}, "mean_difference": -0.653, "mean_absolute_difference_as_percent_of_the_mean_size": 17.1, "mean_absolute_difference_in_changes_between_members_as_percent_of_their_mean_size": 16.1}}}, {"quantity": "the mean of the two charges' relaxation energies, in eV", "methods_and_checks": ["DFT, in supercells of 120 to 224 sites, with the screened hybrid HSE06, r²SCAN with 1/ε∞ of exact exchange (DD-r²SCAN), the middle-range hybrid HISS and plain r²SCAN. Each has its own band edges and its own curves, along the line between the two charges' minima. A small v is a vacancy. These missed their lab check: 20 in HSE06, mostly in GaN, were too large by 0.17 eV on average (53% of their mean), as an offset and not a factor, though changes within a host were good to 28%."], "members": [{"member": "(+2/+1)", "note": "It lies on site 1 of N's 2 kinds (3 Si at a mean 1.73 Å in the crystal) and site 1 of N's 2 kinds (3 Si at a mean 1.73 Å in the crystal). +1 is never the stable charge. Its own record has further notes.", "HSE06": 1.43, "DD-r²SCAN": 1.54, "HISS": 1.58, "r²SCAN": 1.41}, {"member": "(0/-1)", "note": "It lies on site 2 of N's 2 kinds (3 Si at a mean 1.74 Å in the crystal) and site 2 of N's 2 kinds (3 Si at a mean 1.74 Å in the crystal). Its own record has further notes.", "HSE06": 1.33, "DD-r²SCAN": 1.44, "HISS": 1.49, "r²SCAN": 1.28}, {"member": "(-1/-2)", "note": "It lies on site 2 of N's 2 kinds (3 Si at a mean 1.74 Å in the crystal) and site 2 of N's 2 kinds (3 Si at a mean 1.74 Å in the crystal). Its own record has further notes. In O_N–Si_N(-2), O has left its site.", "HSE06": 1.38, "DD-r²SCAN": 1.42, "HISS": 1.44, "r²SCAN": 1.35}], "agreement": {"margin": 0.03, "all methods": {"on_each_member's_sign": {"agree": 3, "disagree": 0}}, "DD-r²SCAN against HSE06": {"on_each_member's_sign": {"agree": 3, "disagree": 0}, "on_each_pair's_order": {"disagree": 0}, "mean_difference": 0.0867, "mean_absolute_difference_as_percent_of_the_mean_size": 6.3, "mean_absolute_difference_in_changes_between_members_as_percent_of_their_mean_size": 70.0}, "HISS against HSE06": {"on_each_member's_sign": {"agree": 3, "disagree": 0}, "mean_difference": 0.123, "mean_absolute_difference_as_percent_of_the_mean_size": 8.9, "mean_absolute_difference_in_changes_between_members_as_percent_of_their_mean_size": 100.0}, "r²SCAN against HSE06": {"on_each_member's_sign": {"agree": 3, "disagree": 0}, "on_each_pair's_order": {"agree": 3, "disagree": 0}, "mean_difference": -0.0333, "mean_absolute_difference_as_percent_of_the_mean_size": 2.4, "mean_absolute_difference_in_changes_between_members_as_percent_of_their_mean_size": 30.0}}}, {"quantity": "the classical barrier to capturing an electron, in eV, where the level is in the gap and the curves give one under 2.5", "methods_and_checks": ["DFT, in supercells of 120 to 224 sites, with the screened hybrid HSE06, r²SCAN with 1/ε∞ of exact exchange (DD-r²SCAN), the middle-range hybrid HISS and plain r²SCAN. Each has its own band edges and its own curves, along the line between the two charges' minima. A small v is a vacancy. These missed their lab check: half of 16 in HSE06 were 0.12 to 2.3 eV where the measured activation energy is under 0.09, so a high one doesn't show that the real capture is slow."], "members": [{"member": "(+2/+1)", "note": "It lies on site 1 of N's 2 kinds (3 Si at a mean 1.73 Å in the crystal) and site 1 of N's 2 kinds (3 Si at a mean 1.73 Å in the crystal). +1 is never the stable charge. Its own record has further notes."}, {"member": "(0/-1)", "note": "It lies on site 2 of N's 2 kinds (3 Si at a mean 1.74 Å in the crystal) and site 2 of N's 2 kinds (3 Si at a mean 1.74 Å in the crystal). Its own record has further notes. HSE06's, DD-r²SCAN's, HISS's and r²SCAN's rest on an extended curve.", "HSE06": 0.02, "HISS": 0.04, "r²SCAN": 0.02}, {"member": "(-1/-2)", "note": "It lies on site 2 of N's 2 kinds (3 Si at a mean 1.74 Å in the crystal) and site 2 of N's 2 kinds (3 Si at a mean 1.74 Å in the crystal). Its own record has further notes. In O_N–Si_N(-2), O has left its site. HSE06's is not found, as the level stops moving."}]}]}